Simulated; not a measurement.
{"material": "amorphous SiO₂/largely crystalline HfO₂ with an oxide layer of 50% Dy and 50% Ta", "family": "dipole layers between amorphous silica and largely crystalline hafnia", "design": {"dopant": "Ta", "codopant": "Dy", "share": 50}, "added_cations_1e14_per_cm2": {"Dy": 3.63, "Ta": 3.63}, "method": "Learned potentials made this structure. NEP89 quenched the two films, and PET-MAD relaxed them, and then, with every mass set to 25 u, melted the middle of the stack at 5000 K, held it at 3200 K for 4.5 ps, cooled it to 1400 K in 9 ps and then to 100 K, and relaxed it. r²SCAN in our DFT code at 500 eV (PAW, Γ point, dipole correction) then relaxed it for up to 12 steps, towards 0.12 eV/Å. Atoms tagged 0 stayed where the potentials put them, and those tagged 2 moved as one body. The undoped stacks' and crystalline oxides' values were calculated beforehand in our DFT code, with the same PAW files. A threshold shift is the vacuum step of a blank, which is the same stack with a layer of HfO₂, less this stack's. The learned potential is poor for open 4f shells, so it melted Y in place of Dy, and only the DFT relaxation tells the two apart. There Dy is trivalent, with its 4f electrons held in the core, so their levels are left out of the gap.", "check_against_measurements": "This method missed its check: for six elements, differences between mean shifts were 0.32 V off, where 0.25 was allowed and predicting no change gives 0.44. That supports a large change's direction, and not its size. The other quantities are unchecked. Measured with Dy alone, in other stacks: about −0.25 V from a 1 nm cap, of which an unknown share reached the interface (Van Elshocht et al., Journal of Vacuum Science and Technology B 27, 209, 2009).", "limits": "There is no silicon channel, gate metal or fixed charge, and the layer was put at the interface by hand. The potentials have no explicit long-range electrostatics. PET-MAD's energies favour large dipoles more than r²SCAN's do, so it probably exaggerates differences between layers. The slab's free faces can set its gap. The melt's height is fixed by an assumed volume for each oxide, which the added thickness mostly repeats.", "note": "This is one small glass. Its step scatters from glass to glass by 0.6 to 1.2 V, depending on the layer, so only the mean of many is a prediction. A state's shares are as our DFT code divides it among the atoms, and another division would give other shares.", "caution": "Some of these results are doubtful; see the notes after them.", "zero_of_the_shifts": "The blank only adds HfO₂ to HfO₂, which should shift nothing, yet its vacuum step lies 0.26 ± 0.05 V from that of the stack with no layer, for an unknown cause. So the zero of these shifts is unsure by about that much, and those from the blank were mostly more negative than the measured ones. This layer's mean shift is negative from the blank and positive from the stack with no layer, so the calculation doesn't show which way it moves a threshold.", "threshold_shift_of_all_cells_V": {"mean": -0.116, "standard_error": 0.074, "cells": 128, "mean_from_the_stack_with_no_layer": 0.149}, "r2SCAN": {"vacuum_step_hafnia_less_silica_eV": -1.61, "slab_gap_eV": 3.522, "highest_filled_state_shares": {"Si": 0.0, "O": 0.95, "Hf": 0.02, "Dy": 0.01, "Ta": 0.01}, "lowest_empty_state_shares": {"Si": 0.0, "O": 0.39, "Hf": 0.2, "Dy": 0.02, "Ta": 0.39}, "threshold_shift_V": -0.532, "largest_force_left_eV_per_angstrom": 0.093, "dopants": {"Dy": {"effective_coordination_number": 5.38, "oxygen_bond_angstrom": 2.259, "share_of_its_oxygens_on_Si": 0.43, "share_of_its_oxygens_on_Hf": 0.7}, "Ta": {"effective_coordination_number": 4.72, "oxygen_bond_angstrom": 1.92, "share_of_its_oxygens_on_Si": 0.17, "share_of_its_oxygens_on_Hf": 0.67}}, "Si_O_Si_bridges": 41, "oxygens_on_one_Si": 14, "O_O_bonds": 0}, "structure_from_the_learned_potentials": {"cell_angstrom": [10.5, 10.5, 30.0], "elements": "Si Si O O O Si O Si Si O O Si O O Si O O O O O O Si O O Si Si Si Si O O O Si O O O O Si O Si O O O O O Si O O O Si O O Si O Si O O Si O O O Si O Si O O O O O Si O Si O Hf O Hf O O O O O O O O O Hf Hf Hf Hf O O O O O O O Hf Hf Hf O O O O O Hf Hf O O O O Hf O Hf O O O Hf O Hf Hf O Hf O O Hf O O O O Hf Hf Hf O Hf O O O O O Hf O Hf O O O Dy Dy Ta O O O O O O Ta Dy O O O O O O O Ta Dy O O Ta O", "tags": "110100111011100001001011010000100110001000000011011111000101111100111011111111111121212121222112112221222221222212122122121212212121112121111222111111111111111111111111", "positions_angstrom": [[7.844, 5.083, 13.001], [5.756, 7.539, 9.722], [6.332, 1.3, 5.414], [5.022, 3.446, 12.995], [5.314, 8.679, 8.621], [4.929, 1.329, 6.268], [7.112, 9.478, 14.221], [8.21, 3.394, 10.675], [3.114, 8.743, 13.272], [9.841, 3.925, 7.141], [6.526, 5.904, 13.277], [7.684, 0.099, 13.144], [1.099, 3.007, 12.041], [1.359, 10.039, 5.661], [8.41, 9.022, 7.608], [3.289, 8.158, 5.841], [5.456, 6.79, 6.637], [8.323, 4.79, 11.472], [3.045, 9.826, 7.854], [9.927, 9.384, 7.179], [4.568, 6.587, 10.222], [8.284, 3.799, 7.603], [1.41, 0.9, 10.529], [9.433, 2.331, 11.02], [10.483, 0.13, 6.306], [9.868, 7.109, 12.759], [7.74, 1.018, 6.188], [6.879, 6.454, 7.332], [4.402, 2.863, 6.348], [0.426, 1.409, 7.176], [9.942, 8.27, 13.824], [3.821, 6.833, 6.62], [3.861, 0.31, 5.577], [7.671, 3.459, 13.511], [3.774, 7.538, 18.766], [8.003, 7.577, 7.003], [0.567, 2.962, 7.567], [3.082, 6.84, 8.098], [0.574, 2.304, 10.669], [7.867, 2.301, 7.175], [8.279, 9.181, 9.2], [9.19, 0.723, 5.435], [6.716, 6.516, 8.951], [3.444, 5.372, 5.994], [4.472, 10.071, 8.627], [1.948, 3.514, 6.993], [6.385, 1.111, 13.159], [4.043, 0.053, 10.086], [2.856, 9.693, 6.223], [4.518, 9.196, 13.953], [6.846, 2.658, 11.143], [3.467, 5.825, 9.303], [6.548, 8.201, 10.936], [6.868, 5.8, 16.841], [8.104, 3.951, 9.194], [0.556, 2.949, 9.185], [3.469, 4.04, 6.943], [2.621, 9.564, 11.978], [7.447, 10.14, 6.97], [9.168, 5.83, 13.551], [6.367, 2.676, 12.7], [3.299, 7.215, 12.674], [2.283, 6.068, 12.015], [0.793, 6.549, 12.265], [3.98, 4.497, 8.448], [5.157, 0.792, 7.801], [2.32, 5.646, 10.424], [8.077, 10.099, 11.672], [2.868, 0.427, 11.153], [7.414, 4.981, 6.907], [8.076, 8.754, 10.779], [9.098, 7.66, 11.396], [2.264, 9.066, 19.072], [3.107, 6.471, 15.39], [7.513, 1.919, 20.319], [3.682, 10.289, 19.666], [9.348, 2.689, 20.961], [6.635, 1.152, 15.907], [7.597, 2.607, 18.489], [1.265, 3.631, 14.818], [9.605, 8.217, 20.994], [0.619, 7.643, 18.942], [2.354, 9.623, 24.578], [5.814, 2.845, 20.972], [2.351, 2.939, 23.052], [2.835, 2.873, 13.402], [5.851, 8.188, 23.058], [0.544, 1.859, 20.219], [4.102, 6.784, 22.572], [2.363, 9.412, 17.167], [9.353, 9.619, 24.582], [7.601, 9.306, 22.765], [2.351, 1.563, 24.524], [0.699, 10.333, 19.623], [3.963, 0.746, 15.763], [4.104, 0.274, 24.149], [0.714, 3.652, 16.774], [7.318, 6.438, 20.372], [2.352, 6.813, 24.527], [0.602, 9.306, 22.762], [0.605, 6.785, 22.571], [5.737, 9.189, 16.794], [0.602, 4.056, 22.759], [5.852, 2.94, 23.052], [7.603, 0.272, 24.15], [2.349, 4.371, 24.578], [7.6, 6.786, 22.571], [1.926, 1.773, 16.849], [4.101, 1.535, 22.568], [7.602, 5.523, 24.151], [0.604, 1.534, 22.566], [9.352, 2.939, 23.052], [7.989, 6.862, 16.288], [5.853, 4.368, 24.581], [5.642, 5.426, 20.204], [4.101, 5.523, 24.153], [7.603, 1.535, 22.567], [4.018, 6.465, 20.547], [0.603, 5.522, 24.15], [9.352, 6.81, 24.525], [9.33, 6.624, 17.906], [4.102, 4.057, 22.764], [2.352, 5.398, 20.227], [9.352, 8.189, 23.056], [6.072, 0.487, 20.105], [4.105, 9.309, 22.761], [9.352, 1.559, 24.52], [2.783, 4.228, 17.37], [2.353, 8.189, 23.055], [4.299, 1.622, 20.33], [0.603, 0.274, 24.148], [9.479, 2.908, 15.963], [3.363, 6.153, 17.173], [4.54, 2.282, 18.391], [5.851, 9.617, 24.586], [2.316, 7.944, 20.947], [9.353, 4.369, 24.579], [2.398, 2.398, 20.798], [7.638, 2.69, 16.585], [5.743, 7.884, 20.892], [0.724, 6.455, 20.564], [5.853, 1.557, 24.519], [7.603, 4.057, 22.762], [5.849, 6.808, 24.527], [5.687, 9.186, 19.063], [8.974, 9.108, 15.416], [9.511, 9.233, 19.413], [0.361, 2.875, 18.627], [3.477, 1.593, 12.044], [9.445, 8.71, 17.562], [0.219, 5.546, 17.115], [7.728, 8.072, 19.224], [4.022, 3.433, 15.199], [5.535, 10.175, 15.299], [10.19, 2.477, 13.818], [0.029, 0.013, 15.963], [2.877, 4.83, 12.846], [7.532, 5.581, 18.326], [5.306, 6.195, 16.847], [1.712, 1.251, 14.127], [9.376, 5.85, 19.944], [8.666, 0.306, 19.719], [3.635, 2.491, 16.778], [4.629, 5.46, 14.114], [2.048, 8.99, 14.461], [8.957, 0.684, 13.896], [1.789, 10.484, 15.614], [6.819, 4.391, 16.043]]}, "structure_after_r2SCAN": {"cell_angstrom": [10.5, 10.5, 30.0], "elements": "Si Si O O O Si O Si Si O O Si O O Si O O O O O O Si O O Si Si Si Si O O O Si O O O O Si O Si O O O O O Si O O O Si O O Si O Si O O Si O O O Si O Si O O O O O Si O Si O Hf O Hf O O O O O O O O O Hf Hf Hf Hf O O O O O O O Hf Hf Hf O O O O O Hf Hf O O O O Hf O Hf O O O Hf O Hf Hf O Hf O O Hf O O O O Hf Hf Hf O Hf O O O O O Hf O Hf O O O Dy Dy Ta O O O O O O Ta Dy O O O O O O O Ta Dy O O Ta O", "tags": "110100111011100001001011010000100110001000000011011111000101111100111011111111111121212121222112112221222221222212122122121212212121112121111222111111111111111111111111", "positions_angstrom": [[7.788, 5.148, 13.017], [5.75, 7.533, 9.719], [6.332, 1.3, 5.414], [4.979, 3.568, 12.963], [5.314, 8.679, 8.621], [4.929, 1.329, 6.268], [7.021, 9.538, 14.166], [8.157, 3.452, 10.693], [3.053, 8.808, 13.263], [9.841, 3.925, 7.141], [6.523, 6.018, 13.37], [7.587, 0.173, 13.107], [1.114, 3.092, 12.019], [1.359, 10.039, 5.661], [8.41, 9.022, 7.608], [3.289, 8.158, 5.841], [5.456, 6.79, 6.637], [8.153, 4.876, 11.451], [3.045, 9.826, 7.854], [9.927, 9.384, 7.179], [4.568, 6.573, 10.222], [8.284, 3.799, 7.603], [1.386, 0.951, 10.561], [9.424, 2.446, 11.082], [10.483, 0.13, 6.306], [9.83, 7.15, 12.784], [7.74, 1.018, 6.188], [6.879, 6.454, 7.332], [4.402, 2.863, 6.348], [0.426, 1.409, 7.176], [9.873, 8.276, 13.887], [3.821, 6.833, 6.62], [3.861, 0.31, 5.577], [7.609, 3.517, 13.501], [3.721, 7.652, 18.71], [8.003, 7.577, 7.003], [0.567, 2.962, 7.567], [3.082, 6.84, 8.098], [0.56, 2.358, 10.68], [7.867, 2.301, 7.175], [8.279, 9.181, 9.2], [9.19, 0.723, 5.435], [6.716, 6.516, 8.951], [3.444, 5.372, 5.994], [4.472, 10.071, 8.627], [1.948, 3.514, 6.993], [6.295, 1.195, 13.172], [4.025, 0.087, 10.075], [2.856, 9.693, 6.223], [4.445, 9.265, 13.956], [6.809, 2.674, 11.14], [3.459, 5.825, 9.301], [6.52, 8.209, 10.938], [6.813, 5.953, 16.747], [8.104, 3.951, 9.194], [0.556, 2.949, 9.185], [3.469, 4.04, 6.943], [2.587, 9.609, 11.952], [7.447, 10.14, 6.97], [9.181, 5.806, 13.51], [6.305, 2.755, 12.686], [3.265, 7.281, 12.665], [2.24, 6.14, 11.999], [0.761, 6.651, 12.24], [3.98, 4.497, 8.448], [5.157, 0.792, 7.801], [2.295, 5.69, 10.415], [7.971, 10.175, 11.629], [2.857, 0.474, 11.147], [7.414, 4.981, 6.907], [8.032, 8.797, 10.781], [9.05, 7.732, 11.446], [2.205, 9.202, 19.028], [2.954, 6.611, 15.358], [7.441, 2.1, 20.281], [3.618, 10.409, 19.665], [9.268, 2.893, 20.934], [6.662, 1.167, 15.92], [7.563, 2.759, 18.44], [1.228, 3.703, 14.795], [9.568, 8.367, 20.963], [0.526, 7.792, 18.885], [2.266, 9.779, 24.546], [5.724, 2.993, 20.94], [2.263, 3.095, 23.02], [2.813, 2.959, 13.374], [5.763, 8.344, 23.026], [0.435, 1.977, 20.194], [4.014, 6.94, 22.54], [2.345, 9.555, 17.13], [9.265, 9.775, 24.551], [7.513, 9.462, 22.733], [2.263, 1.719, 24.493], [0.663, 10.469, 19.558], [3.931, 0.905, 15.681], [4.016, 0.43, 24.118], [0.635, 3.762, 16.732], [7.225, 6.624, 20.344], [2.264, 6.969, 24.496], [0.514, 9.462, 22.73], [0.517, 6.942, 22.539], [5.625, 9.265, 16.766], [0.514, 4.212, 22.728], [5.764, 3.096, 23.021], [7.515, 0.428, 24.119], [2.261, 4.527, 24.547], [7.512, 6.942, 22.54], [1.861, 1.875, 16.791], [4.013, 1.691, 22.537], [7.514, 5.679, 24.119], [0.516, 1.69, 22.535], [9.264, 3.095, 23.02], [7.927, 7.04, 16.232], [5.765, 4.524, 24.55], [5.559, 5.586, 20.204], [4.013, 5.679, 24.121], [7.515, 1.691, 22.536], [3.925, 6.608, 20.52], [0.515, 5.678, 24.118], [9.264, 6.966, 24.493], [9.239, 6.795, 17.871], [4.014, 4.213, 22.732], [2.244, 5.565, 20.193], [9.264, 8.345, 23.024], [6.018, 0.663, 20.021], [4.017, 9.465, 22.729], [9.264, 1.715, 24.489], [2.683, 4.363, 17.318], [2.265, 8.345, 23.023], [4.212, 1.764, 20.292], [0.515, 0.43, 24.116], [9.462, 2.902, 15.922], [3.312, 6.279, 17.108], [4.438, 2.422, 18.36], [5.763, 9.773, 24.555], [2.229, 8.093, 20.906], [9.265, 4.525, 24.548], [2.301, 2.523, 20.766], [7.619, 2.768, 16.536], [5.632, 8.044, 20.858], [0.616, 6.624, 20.527], [5.765, 1.713, 24.488], [7.515, 4.213, 22.73], [5.761, 6.964, 24.496], [5.599, 9.342, 19.03], [8.873, 9.237, 15.385], [9.443, 9.407, 19.394], [0.31, 2.963, 18.586], [3.466, 1.632, 12.057], [9.336, 8.905, 17.549], [0.042, 5.632, 17.085], [7.655, 8.298, 19.263], [4.005, 3.593, 15.188], [5.469, 10.269, 15.278], [10.164, 2.52, 13.781], [-0.018, 0.094, 15.9], [2.826, 4.917, 12.851], [7.367, 5.85, 18.29], [5.227, 6.253, 16.596], [1.643, 1.338, 14.071], [9.266, 6.011, 19.898], [8.69, 0.518, 19.79], [3.553, 2.631, 16.737], [4.572, 5.602, 14.114], [1.96, 9.085, 14.419], [8.879, 0.732, 13.854], [1.738, 10.59, 15.567], [6.911, 4.512, 16.022]]}, "notes_on_the_results": {"known_limit": "Where our DFT code holds a lanthanide's 4f shell in the core, it uses pslibrary's PAW files with an added f projector. That projector was set by agreement with VASP, so a repeat in VASP isn't wholly independent. "}, "run_times": ["melt and quench of 2 cells with the learned potential PET-MAD, 64 runs (168 atoms): 2,017 to 6,355 s each on 4 vCPUs (AMD EPYC, Intel Xeon).", "r²SCAN relaxation in our DFT code, 128 runs (168 atoms): 111 to 1,017 s each on 16 vCPUs (AMD EPYC, Intel Xeon).", "HSE06 single point in our DFT code, 4 runs (168 atoms): 610 to 1,222 s each on 16 vCPUs (AMD EPYC, Intel Xeon)."]}